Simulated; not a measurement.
{"formula": "Sc4AuGaC2", "space_group": "P-6m2", "property": "Bader charges", "method": {"name": "r²SCAN, with Bader's analysis of the density", "program": "our DFT code", "known_error": "In our tests on over 100 crystals, our DFT code's and VASP's mean charges of an element differed by 0.01 e in the median, and by about 0.3 e at most, in perchlorates, where our DFT code's match a calculation with all the electrons."}, "notes": ["A Bader charge is not an oxidation state: in a salt it's usually smaller, and in an alloy it also counts how the atoms share the space.", "Our own script averages the atoms' charges, and gives any maximum of the density on a bond between two like atoms of a non-metal or metalloid to those atoms.", "Electrons between the atoms, as in an electride, count as an atom's unless the density has a maximum there.", "The values leave out spin–orbit coupling."], "caution": "The crystal's structure or ground state is in some doubt; see the notes after the results.", "structure": {"cell": {"a": 3.364, "c": 13.802}, "sites": [["Sc", "2g", 0, 0, 0.3348], ["Sc", "2h", "1/3", "2/3", 0.158], ["Au", "1a", 0, 0, 0], ["Ga", "1d", "1/3", "2/3", 0.5], ["C", "2i", "2/3", "1/3", 0.241]], "relaxed_in": "r²SCAN", "starting_structure": "a calculated one from the Open Quantum Materials Database"}, "values": {"mean_charges_e": {"Sc": 1.67, "Au": -1.03, "Ga": -1.22, "C": -2.2}, "mean_basin_volumes_Å3": {"Sc": 10.6, "Au": 27.5, "Ga": 29.7, "C": 17.8}}, "ground_state": {"method": "r²SCAN", "program": "our DFT code", "energy_above_hull_meV_per_atom": 72, "magnetic_order": "ferromagnetic", "kind_of_order_is_decided_in_this_method": false}, "notes_on_the_results": {"notes": ["The remaining notes are on the crystal's structure and ground state.", "The magnetic order is undecided, since no order with opposed spins was tried. DFT often gives a metal weak moments that the real one lacks, so this one's may not be real."]}, "run_times": {"this_property": ["Our DFT code, r²SCAN single point with Bader charges (8 atoms, 900 k-points, spin-polarised): 69 s on 4 vCPUs (AMD EPYC)."]}}